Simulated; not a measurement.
{"film": "NiSi", "face": "NiSi(111)", "precursor": "Ni(PF3)4", "co_reactants": ["SiH3N(CH3)2"], "about": "A calculated cycle of thermal atomic layer deposition (ALD), in growth on one face of the film itself, so it says nothing of nucleation on another material. Its values are calculated, and use a measurement only where they say so. The precursor and the process may never have been tried, and volatility wasn't calculated. * marks an adsorbed species, (g) a gas and (s) a solid. Formulas show which atoms are joined, and no multiple bonds.", "caveat": "In rev-vdW-DF2's tests of this slab with Cl, CO and an adatom, a finer k-mesh than the energies' moved an energy of adsorption by up to 0.01 eV (0.8%), a wider cell (where the site was the same) by 0.009 eV (0.7%), and more held layers by 0.03 eV (2.3%), where the percentages are of those energies' mean size.", "series": ["Thermal ALD on NiSi(111) with SiH3N(CH3)2, in which the metal's precursor changes", "Thermal ALD on NiSi(111) from Ni(PF3)4, in which the co-reactant changes", "Thermal ALD from Ni(PF3)4 and SiH3N(CH3)2, in which the film or its face changes"], "conditions": "Ni(PF3)4 at 10 Pa for 2 s, then SiH3N(CH3)2 at 100 Pa for 10 s, each followed by 5 s in vacuum.", "method": {"slab": "The slab was cut from the crystal at rev-vdW-DF2's lattice (a = 5.156, b = 3.364, c = 5.600 Å), and is 8.2 Å thick, with its lowest 57% of atoms held and Ni and Si outermost. In rev-vdW-DF2 it had the lowest surface energy, by only 1 to 3%, of 39 endings of 9 low-index faces that aren't polar, each in its smallest cell, at chemical potentials midway between those of the film's equilibria with its two neighbouring solids.", "dft": "Plane-wave PAW DFT in our DFT code. Each adsorbed fragment and each step was calculated alone on a slab about 11 to 14 Å wide. Learned potentials proposed poses and paths, and rev-vdW-DF2 gave the structures and the adsorbates' harmonic vibrations. r²SCAN+rVV10, optB88-vdW and RPBE are single points on those. optB88-vdW is close kin to rev-vdW-DF2, so their agreement shows little. RPBE has no dispersion, and can leave a molecule unbound on those structures, which acts as a false barrier to its landing, so its kinetics means little for bulky precursors.", "network": "The steps were listed by rule: the loss of each ligand, the scissions of small fragments, chosen transfers of H and of ligands, and the ways to volatile products. A step outside that list may be faster. A metal complex or silane that any of our cycles doses is taken only in the pose in which it lands, even where a step makes it on the face. Some have a form that is lower by 0.2 to about 2 eV, so such a step can be far too slow. A larger ligand breaks down only by the one or two routes that a rough search with the learned potential PET-MAD found easiest, and takes H in one order. That choice matters: for one Ru precursor, adding other cycles' carbon fragments cut the growth 7 to 600 times, and the precursor's own deposition thousands of times.", "rates": "Harmonic transition-state theory, on the adsorbates' own modes less a saddle's lowest, with those under 50 cm⁻¹ raised to that, and ideal gases with their full entropy. There's no tunnelling, and equivalent paths count once. Diffusion and a molecule's landing in its adsorbed state are assumed to have no barrier. An atom joins or leaves a solid, with no barrier, as a bare adatom. On a flat face a lone one usually lies well above the solid, so the last ligand may leave more easily at a real step or island. A metal atom can also do so with one of the face's O, as at a kink, and in a further run with one halogen. Either can give etching, which may or may not be real. Where DFT's layers of a compound film's own elements, or of Al or Zn, gather into islands, atoms also pass straight between those and the solids, which can speed etching as well as growth, though a step's values are a lone adatom's. Other atoms first have to leave theirs.", "simulation": "Our own mean-field rate equations, with 15 sites a nm² and nothing fitted to measurements, ran from the clean face for up to 100 cycles. Residues can go on building up for thousands, so even a growth that isn't marked as still changing may later fall, or stop. By-products never return, one with a metal, Si or B but no C or H leaves no faster than its vapour pressure in that functional allows (where it isn't also a reactant, and the calculated solids and 100 Pa of O2 can make it up; RPBE's is often many powers of ten above the others', and can give false etching), and the face keeps its structure. In a cycle, residues stay on top and block the face, and a solid that their chemical potentials favour is only noted. The precursor was also run by itself, on the steps that all its cycles on this face share, and once more with its metal's carbides, nitrides, oxides and phosphides free to grow and one atomic layer of the film within reach. Any carbon of its own can also become graphite, with no barrier, in a third such run, and in no other. In those three its own O, and its N except on a nitride, are crowded as its other fragments are. No other solid has a surface of its own, so the model can miss the growth of an oxide that ends a real window. The cycles ended sooner only where they repeated exactly, or were very slow to integrate. Any others are marked as still changing if their deposit varied by over 5% plus 0.005 atoms a nm² in the last 30, unless they swing. A swing's mean can depend on the time steps. The metal and each calculated compound of the film's two elements can grow, with no barrier to nucleation or to mixing, though a bare metal atom reaches a compound only through its pure solid, and one atomic layer of the earlier film can react in each cycle, or in the whole of a reactant's run by itself. Many windows rest on that depth. Si or B that nothing takes up stays adsorbed, so its dose limits itself by assumption. Bare foreign adatoms that are under 1e-20 a site name no solid, unless the face also holds islands of them, or bare carbon chains.", "crowding": "A fragment's binding weakens as in DFT's layers of it, or of one with the same two or more atoms other than H, and steeply beyond the densest, which a small cell can make too sharp for a large ligand. Any other, and NH3, is raised by the layer's spreading pressure times its van der Waals footprint, and if it's volatile by at most its binding. Any attraction in DFT's layers is left out, unless single atoms gather into islands. A gas with a calculated vapour pressure counts as volatile above 1e-4 Pa, a sharp switch that can itself start or stop the growth. Only this cycle's own layers lend their curves, so another cycle on this face may crowd the same fragment differently. A molecule that may lie on top of the layer takes almost no room, so one that evaporates slowly can pile up past a layer. A metal complex's saddle is raised as its reactants are, and any other by the mean of its two sides. There are no hydrogen bonds between unlike species, so NH3 and H2O are hindered too much. In 5678 of our rev-vdW-DF2 calculations of a fragment or a saddle in a layer of another, made after this rule was chosen, the mean rise was 0.52 eV, and 0.80 eV by this rule, whose mean error was 0.50 eV (77% of the rises' mean size). 40% of those layers were of O, CO, Cl or F, and 75% on pure metals. A full layer can jam, since a step's products need their whole size in it, which can give a false lack of growth. Growth can be very sensitive to those sizes: making one residue 7% smaller cut one cycle's a hundredfold, and giving fragments that differ only in H their own sizes, in place of one, moved some onsets by over 200 K, in several functionals alike. The model also assumes that H crowds only H, that bare metal atoms crowd only each other, that a co-reactant's own O, N, halogen, Si, B, Al or Zn species crowd only each other (but for O beside a halide or oxide precursor), and that all the rest crowd each other. In DFT's layers those groups do crowd each other. The assumption stands in for a real layer's defects and for reactions on top of it, so the groups' amounts can add up to more than a real face holds. One further run has a single group. Where a layer was calculated in two cells, and its lone fragment binds more strongly in the wider one than in the narrower, that gain is left out, as is any smaller repulsion."}, "checks_against_measurements": ["This model missed our pass mark against published processes (70% of each outcome right, and temperatures within 50 K, better than guessing their median and 75% in order). So did an earlier version, whose cases guided its changes. It ran at its own doses, on flat faces, and is fitted to no case, but wasn't built blind to any. Growth counted, self-limited or not, at any temperature that the paper tried, unless one foreign solid stayed favoured. The figures are rev-vdW-DF2's. Its new cases are too few for a pass. Of 6 processes that grew the metal, it grew it in 3, but all of those are just old cases with one more dose. In 6 that grew an oxide or a nitride, it grew no metal, but nothing else either. For 7 precursors, its temperatures of decomposition were a mean 219 K from the published ones (42% of the absolute temperature; +162 K with its sign), or 120 K (23%; +40 K) if their carbon can become graphite, against 85 K for guessing their median. Many of the published ones are only upper bounds, and one is disputed. On the old cases, which are no test of the changes, it grew the metal in 19 of the 24 that did (RPBE in 4, and rev-vdW-DF2 in 2 if every adsorbate crowds every other), and wrongly in 3 of the 11 that didn't. It was off by 78 K (16%; +58 K) in 18 lowest reported temperatures of growth, against 47 K for guessing, and by 267 K (50%; +255 K) in 8 of decomposition, or 126 K (24%; +37 K) with graphite, against 86 K. Temperatures outside 50 to 650 °C count as those ends, and without graphite 9 of the 15 precursors didn't decompose below 650 °C. Most of the processes that grew the metal burn the ligands of Ru, Rh or Ir, and none confirms the model's growth from a chloride, or of a silicide or an aluminide.", "Against the tabulated enthalpies of 26 whole reactions of 12 precursors (halides, carbonyls and RuO₄), for each molecule of precursor, the mean absolute error was 1.57 eV (47% of the mean size) in rev-vdW-DF2, 1.59 (47%) in r²SCAN+rVV10, 1.94 (57%) in optB88-vdW and 1.76 (52%) in RPBE. Every one was too far uphill in every method, so the methods' spread doesn't show this error. VASP repeated three of them in all but RPBE, and was a further 0.05 to 0.36 eV uphill (2% to 13% of the error). In rev-vdW-DF2, 93 differences between them of over 0.3 eV (5.1 on average) were 15% off, and 95% had the right sign. So rev-vdW-DF2 missed our pass mark (0.5 eV and 15%). For 3 that burn two precursors' ligands, the mean absolute error was 5.53 eV (8.9% of the mean size) in rev-vdW-DF2, 4.46 (7.1%) in r²SCAN+rVV10, 5.67 (9.1%) in optB88-vdW and 4.88 (7.8%) in RPBE. So rev-vdW-DF2 missed our pass mark (the same).", "Against 15 barriers of small molecules on Ru, Rh, Ir and NiAl, derived from measurements (three are those of functionals that match molecular beams, one of them RPBE), the mean absolute error was 0.41 eV (46% of the mean size) in rev-vdW-DF2, 0.50 (55%) in r²SCAN+rVV10, 0.35 (39%) in optB88-vdW and 0.16 (18%) in RPBE. On average rev-vdW-DF2 put the 7 from the gas 0.56 eV (77%) too low, the 5 splittings on the surface 0.29 eV (31%) too low and the 3 recombinations 0.28 eV (22%) too high. In rev-vdW-DF2, 29 differences between them of over 0.2 eV (0.87 on average) were 58% off, and 86% had the right sign. So rev-vdW-DF2 missed our pass mark (0.2 eV and 25%, with differences under 50% off and 85% right in sign). RPBE met it. Trends between faces are barely tested. No measured case had a halogen, a precursor or a large ligand, or was on Mo or a silicide.", "Against 9 binding energies of H, O and small molecules on Ru, Rh and Ir, derived from measurements, the mean absolute error was 0.33 eV (29% of the mean size) in rev-vdW-DF2, 0.49 (43%) in r²SCAN+rVV10, 0.33 (29%) in optB88-vdW and 0.29 (25%) in RPBE. In rev-vdW-DF2, all of them were too strong. RPBE's error is mostly that of NH₃ and two alkanes, which it binds too weakly or not at all. In rev-vdW-DF2, 7 differences between them of over 0.2 eV (0.61 on average) were 25% off, and 100% had the right sign. So rev-vdW-DF2 missed our pass mark (0.2 eV and 25%, with differences under 50% off and 85% right in sign). Trends between faces are barely tested. No measured case had a halogen, a precursor or a large ligand, or was on Mo or a compound."], "this_network": {"fragments": 78, "steps": {"with a saddle": 111, "with no saddle on their lowest proposed path": 3, "with an estimated top": 1, "dropped, since a fragment of theirs falls apart by itself": 1}, "layers": 19}, "how_steps_are_given": "Each functional's list is the reaction energy and the barrier (electronic, in eV), and log10 of the rate constant per second at 200, 300 and 400 °C. All are for the bare face, and count from reactants that lie apart, so crowding changes them. A rate is the constant times each reactant's coverage, and a landing's is for one site at its dose's pressure. The bonds and the prefactor are rev-vdW-DF2's, and the prefactor goes with the electronic barrier at 300 °C. The lists of fastest steps rank only scissions, chosen transfers and desorption, and not additions or most other reverse steps, which may be faster.", "cycle": {"simulation": "rev-vdW-DF2's at 400 °C", "outcome": "no growth of NiSi, with solid SiC favoured", "route": "A closed route for one unit of film, which doesn't run at any useful rate. It's pieced together from the commonest steps in any of that simulation's cycles, with a preference for taking up a co-reactant and for ordinary by-products.", "net": {"reaction": "Ni(PF3)4(g) + SiH3N(CH3)2(g) → NiSi(s) + 4 PF3(g) + CH3NCH2(g) + 2 H2(g)", "electronic energy, and free energy at 200, 300 and 400 °C with each gas at 1 bar, in eV": {"rev-vdW-DF2": [2.18, -1.74, -2.46, -3.17], "r²SCAN+rVV10": [3.13, -0.79, -1.51, -2.22], "optB88-vdW": [2.33, -1.6, -2.31, -3.02], "RPBE": [1.71, -2.22, -2.94, -3.64]}, "agreement": "The functionals agree on the sign at 300 °C, where they differ by up to 1.43 eV, or 62% of its mean size.", "by_other_methods": {"about": "Enthalpy at 298 K, partly from measurement. The gases and the solid's free atoms are in each method, in Gaussians, with rev-vdW-DF2's vibrations. The atoms condense by their elements' measured enthalpies of sublimation (CRC Handbook, 2000), and a compound forms from its elements in rev-vdW-DF2. It has no spin–orbit coupling, whose lowering of a heavy atom would put deposition further downhill. No rate or simulation uses it. Against the tabulated enthalpies of 12 reductions of gaseous halides and oxides by H₂, the mean absolute error was 0.46 eV (20% of the mean size) in ωB97M-V, 0.55 (23%) in ωB97M(2) and 0.35 (15%) in CCSD(T). So ωB97M-V missed our pass mark (0.5 eV and 15%). On the 26 reactions by which the slabs' methods were checked, the mean absolute error was 0.72 eV (21% of the mean size) in ωB97M-V, 0.85 (25%) in ωB97M(2) and 0.32 (9.4%) in CCSD(T). On the 3 that burn ligands, the mean absolute error was 1.68 eV (2.7% of the mean size) in ωB97M-V, 1.68 (2.7%) in ωB97M(2) and 0.32 (2.1%) in CCSD(T) (on the 1 that gave a value). No scored case had Rh or Ir. The double hybrid ωB97M(2) can break down on Ni and Co complexes: it gives 4.0 eV for Ni(CO)4 → Ni + 4 CO, over twice CCSD(T)'s 1.9. No scored case had Co.", "enthalpy_at_25_°C_eV": {"CCSD(T)": 1.93, "ωB97M-V": 1.27, "ωB97M(2)": 3.95}}}, "doses": [{"dose": "Ni(PF3)4", "sum": "Ni(PF3)4(g) + Si* → NiSi(s) + 4 PF3(g)", "steps": [{"step": "Ni(PF3)4(g) → Ni(PF3)4*", "rev-vdW-DF2": [-0.53, 0.0, 3.6, 3.6, 3.4], "r²SCAN+rVV10": [-0.63, 0.0, 3.6, 3.6, 3.5], "optB88-vdW": [-0.73, 0.0, 3.6, 3.6, 3.5], "RPBE": [0.25, 0.25, -3.7, -3.0, -2.5]}, {"step": "Ni(PF3)4* → Ni(PF3)3* + PF3*", "rev-vdW-DF2": [-1.17, 0.93, 1.8, 3.5, 4.6], "r²SCAN+rVV10": [-1.38, 0.93, 1.8, 3.5, 4.7], "optB88-vdW": [-1.05, 0.91, 1.9, 3.6, 4.8], "RPBE": [-0.45, 1.56, -5.0, -2.1, -0.1], "bonds_at_the_saddle": "Ni–P 2.29 Å", "log10_prefactor": 11.6}, {"step": "Ni(PF3)3* → Ni(PF3)2* + PF3*", "rev-vdW-DF2": [-0.6, 0.45, 7.2, 8.1, 8.7], "r²SCAN+rVV10": [-0.86, 0.4, 7.8, 8.6, 9.1], "optB88-vdW": [-0.46, 0.52, 6.5, 7.5, 8.2], "RPBE": [-0.45, 0.71, 4.5, 5.8, 6.7], "bonds_at_the_saddle": "Ni–P 3.79 Å", "log10_prefactor": 12.1}, {"step": "Ni(PF3)2* → Ni(PF3)* + PF3*", "rev-vdW-DF2": [-0.47, 0.39, 8.8, 9.5, 10.0], "r²SCAN+rVV10": [-0.45, 0.61, 6.5, 7.6, 8.4], "optB88-vdW": [-0.41, 0.38, 9.0, 9.7, 10.2], "RPBE": [-0.53, 0.44, 8.3, 9.1, 9.6], "bonds_at_the_saddle": "Ni–P 2.54 Å", "log10_prefactor": 13.0}, {"step": "Ni(PF3)* → Ni* + PF3*", "rev-vdW-DF2": [0.82, 0.94, 2.6, 4.3, 5.6], "r²SCAN+rVV10": [0.88, 1.02, 1.7, 3.6, 4.9], "optB88-vdW": [0.83, 0.95, 2.4, 4.2, 5.4], "RPBE": [0.87, 1.04, 1.5, 3.4, 4.8], "bonds_at_the_saddle": "Ni–P 2.26 Å", "log10_prefactor": 12.6}, {"step": "PF3* → PF3(g)", "times": "4", "rev-vdW-DF2": [0.84, 0.84, 8.5, 9.8, 10.7], "r²SCAN+rVV10": [1.15, 1.15, 5.2, 7.1, 8.4], "optB88-vdW": [0.81, 0.81, 8.8, 10.1, 10.9], "RPBE": [0.3, 0.3, 13.0, 13.1, 13.1], "log10_prefactor": 17.2}, {"step": "Ni* → Ni(s)", "reaction_energy_eV": {"rev-vdW-DF2": 0.51, "r²SCAN+rVV10": 0.51, "optB88-vdW": 0.49, "RPBE": 0.59}}, {"step": "Ni(s) + Si* → NiSi(s)", "reaction_energy_eV": {"rev-vdW-DF2": -0.52, "r²SCAN+rVV10": -0.36, "optB88-vdW": -0.51, "RPBE": -0.45}}]}, {"dose": "SiH3N(CH3)2", "sum": "SiH3N(CH3)2(g) → CH3NCH2(g) + 2 H2(g) + Si*", "steps": [{"step": "SiH3N(CH3)2(g) → SiH3N(CH3)2*", "rev-vdW-DF2": [-1.21, 0.0, 5.0, 4.9, 4.9], "r²SCAN+rVV10": [-1.4, 0.0, 5.0, 4.9, 4.9], "optB88-vdW": [-1.24, 0.0, 5.0, 4.9, 4.9], "RPBE": [-0.09, 0.0, -0.3, -0.1, 0.0]}, {"step": "SiH3N(CH3)2* → N(CH3)2* + SiH3*", "rev-vdW-DF2": [-0.63, 0.0, 13.0, 13.1, 13.1], "r²SCAN+rVV10": [-0.68, 0.0, 13.0, 13.1, 13.1], "optB88-vdW": [-0.67, 0.0, 13.0, 13.1, 13.1], "RPBE": [-0.93, 0.0, 13.0, 13.1, 13.1], "bonds_at_the_saddle": "N–Si 2.69 Å", "log10_prefactor": 13.1}, {"step": "N(CH3)2* → CH3NCH2* + H*", "rev-vdW-DF2": [-0.59, 0.92, 3.7, 5.2, 6.2], "r²SCAN+rVV10": [-0.76, 0.93, 3.5, 5.0, 6.1], "optB88-vdW": [-0.54, 0.95, 3.4, 4.9, 6.0], "RPBE": [-0.34, 1.03, 2.4, 4.1, 5.4], "bonds_at_the_saddle": "C–H 1.77 Å", "log10_prefactor": 13.2}, {"step": "CH3NCH2* → CH3NCH2(g)", "rev-vdW-DF2": [2.44, 2.44, -6.7, -2.4, 0.6], "r²SCAN+rVV10": [2.75, 2.75, -10.1, -5.2, -1.7], "optB88-vdW": [2.41, 2.41, -6.5, -2.2, 0.8], "RPBE": [1.48, 1.48, 3.5, 6.0, 7.8], "log10_prefactor": 19.0}, {"step": "SiH3* → SiH2* + H*", "rev-vdW-DF2": [-0.44, 0.41, 8.4, 9.1, 9.5], "r²SCAN+rVV10": [-0.56, 0.31, 9.4, 9.9, 10.3], "optB88-vdW": [-0.39, 0.54, 7.0, 7.9, 8.6], "RPBE": [-0.4, 0.5, 7.4, 8.2, 8.8], "bonds_at_the_saddle": "Si–H 2.18 Å", "log10_prefactor": 12.6}, {"step": "SiH2* → SiH* + H*", "rev-vdW-DF2": [-0.92, 0.3, 9.6, 10.0, 10.4], "r²SCAN+rVV10": [-1.16, 0.25, 10.1, 10.5, 10.8], "optB88-vdW": [-0.81, 0.41, 8.3, 9.0, 9.5], "RPBE": [-0.87, 0.34, 9.1, 9.6, 10.0], "bonds_at_the_saddle": "Si–H 1.81 Å", "log10_prefactor": 12.7}, {"step": "SiH* → Si* + H*", "rev-vdW-DF2": [-0.28, 0.56, 7.5, 8.5, 9.2], "r²SCAN+rVV10": [-0.32, 0.56, 7.5, 8.5, 9.2], "optB88-vdW": [-0.27, 0.62, 6.9, 8.0, 8.8], "RPBE": [-0.26, 0.6, 7.1, 8.2, 8.9], "bonds_at_the_saddle": "Si–H 2.02 Å", "log10_prefactor": 13.5}, {"step": "2 H* → H2*", "times": "2", "rev-vdW-DF2": [1.15, 1.33, -0.4, 2.0, 3.7], "r²SCAN+rVV10": [1.43, 1.52, -2.3, 0.4, 2.3], "optB88-vdW": [1.15, 1.39, -1.0, 1.5, 3.2], "RPBE": [1.08, 1.35, -0.6, 1.8, 3.5], "bonds_at_the_saddle": "H–H 0.88 Å", "log10_prefactor": 13.7}, {"step": "H2* → H2(g)", "times": "2", "rev-vdW-DF2": [0.07, 0.07, 10.9, 10.9, 10.8], "r²SCAN+rVV10": [0.06, 0.06, 11.0, 11.0, 10.9], "optB88-vdW": [0.08, 0.08, 10.7, 10.7, 10.7], "RPBE": [-0.02, 0.0, 11.8, 11.6, 11.4], "log10_prefactor": 11.5}]}]}, "competing_reactions": {"fastest_steps_of_each_reactant_and_ligand": {"Ni(PF3)4*": [{"step": "Ni(PF3)4* → Ni(PF3)4(g)", "rev-vdW-DF2": [0.53, 0.53, 12.0, 12.8, 13.1], "r²SCAN+rVV10": [0.63, 0.63, 10.9, 11.9, 12.5], "optB88-vdW": [0.73, 0.73, 9.8, 11.0, 11.8], "RPBE": [-0.25, 0.0, 13.0, 13.1, 13.1], "log10_prefactor": 17.4}, {"step": "Ni(PF3)4* → Ni(PF3)3* + PF3*", "values": "as above"}], "SiH3N(CH3)2*": [{"step": "SiH3N(CH3)2* → N(CH3)2* + SiH3*", "values": "as above"}, {"step": "SiH3N(CH3)2* → SiH2N(CH3)2* + H*", "rev-vdW-DF2": [-1.13, 0.08, 11.5, 11.6, 11.7], "r²SCAN+rVV10": [-1.3, 0.06, 11.7, 11.7, 11.8], "optB88-vdW": [-1.07, 0.13, 11.0, 11.2, 11.3], "RPBE": [-1.14, 0.12, 11.1, 11.3, 11.4], "bonds_at_the_saddle": "Si–H 1.51 Å", "log10_prefactor": 12.3}, {"step": "SiH3N(CH3)2* → SiH3N(CH3)2(g)", "rev-vdW-DF2": [1.21, 1.21, 6.2, 8.2, 9.6], "r²SCAN+rVV10": [1.4, 1.4, 4.3, 6.6, 8.3], "optB88-vdW": [1.24, 1.24, 6.0, 8.0, 9.5], "RPBE": [0.09, 0.09, 13.0, 13.1, 13.1], "log10_prefactor": 18.9}], "PF3*": [{"step": "PF3* → PF3(g)", "values": "as above"}, {"step": "PF3* → PF2* + F*", "rev-vdW-DF2": [-1.1, 0.68, 5.7, 6.9, 7.8], "r²SCAN+rVV10": [-1.18, 0.76, 4.9, 6.2, 7.2], "optB88-vdW": [-1.13, 0.7, 5.5, 6.8, 7.7], "RPBE": [-1.11, 0.76, 4.9, 6.3, 7.2], "bonds_at_the_saddle": "P–F 1.96 Å", "log10_prefactor": 12.9}]}, "the_precursor_alone": {"about": "One dose and purge of the precursor on the clean face at 400 °C, in rev-vdW-DF2's simulation.", "gases_given_off_less_taken_up_per_nm2": {}, "left_on_each_nm2": {"Si*": 2.6, "Ni*": 1.2}}, "by_thermodynamics": {"about": "Each reactant's most favourable overall reaction by itself or with the film, whatever its rate, among the calculated solids and this network's gases, by rev-vdW-DF2's free energy at 300 °C.", "Ni(PF3)4": {"reaction": "3 NiSi(s) + Ni(PF3)4(g) → 2/3 Ni5P4(s) + 2/3 NiP2(s) + 3 SiF4(g)", "electronic energy, and free energy at 200, 300 and 400 °C with each gas at 1 bar, in eV": {"rev-vdW-DF2": [-8.94, -10.24, -10.48, -10.72], "r²SCAN+rVV10": [-9.4, -10.7, -10.94, -11.18], "optB88-vdW": [-9.22, -10.51, -10.76, -10.99], "RPBE": [-8.33, -9.62, -9.87, -10.1]}, "agreement": "The functionals agree on the sign at 300 °C, where they differ by up to 1.07 eV, or 10% of its mean size."}, "SiH3N(CH3)2": {"reaction": "7/2 NiSi(s) + SiH3N(CH3)2(g) → 7/4 Ni2Si(s) + 1/4 Si3N4(s) + 2 SiC(s) + 9/2 H2(g)", "electronic energy, and free energy at 200, 300 and 400 °C with each gas at 1 bar, in eV": {"rev-vdW-DF2": [-1.51, -3.78, -4.11, -4.44], "r²SCAN+rVV10": [-1.75, -4.02, -4.35, -4.69], "optB88-vdW": [-1.69, -3.96, -4.29, -4.62], "RPBE": [-0.45, -2.72, -3.05, -3.38]}, "agreement": "The functionals agree on the sign at 300 °C, where they differ by up to 1.30 eV, or 33% of its mean size."}}, "decomposition_in_the_gas": {"method": "Single points in Gaussian bases in our DFT code, on PBE0-D3(BJ) structures, for the single steps that a search with the learned potential OrbMol-v2 found likeliest. Saddles have transition-state theory's rates, and bonds that break without one a ceiling, from rejoining at every collision. The rates are for 10 Pa of the vapour in 100 Pa of N2, and are forward ones alone, so less is lost where the products rejoin. Surfaces, chains and routes of several steps aren't counted, and can be far faster. Against 5 measured rates of silanes' and aluminium alkyls' eliminations at high pressure, the rates were off by a mean factor of 18.1 in ωB97M-V, 19.8 in PBE0-D3(BJ) and 86.0 in r²SCAN-D4. As free-energy barriers, in ωB97M-V, 8 differences between them of over 0.2 eV (0.68 on average) were 29% off, and 100% had the right sign. So ωB97M-V missed our pass mark (tenfold, with differences under 50% off and 85% right in sign). No transition metal's rate was checked, nor the slowing at low pressure. These rates aren't in the simulation.", "Ni(PF3)4": {"fastest_at_400_°C": "Ni(PF3)4 → Ni(PF3)3 + PF3", "log10 of a ceiling on the calculated channels' forward rate per second at 200, 300 and 400 °C": {"ωB97M-V": [4.4, 6.3, 6.7], "PBE0-D3(BJ)": [3.4, 6.0, 6.6], "r²SCAN-D4": [0.8, 4.1, 6.1], "ωB97M(2)": [-0.8, 2.8, 5.3], "CCSD(T)": [2.4, 5.4, 6.5]}}, "SiH3N(CH3)2": {"fastest_at_400_°C": "SiH3N(CH3)2 → SiHN(CH3)2 + H2", "log10 of the calculated channels' forward rate per second at 200, 300 and 400 °C": {"ωB97M-V": [-14.8, -9.8, -6.3], "PBE0-D3(BJ)": [-13.4, -8.7, -5.3], "r²SCAN-D4": [-12.9, -8.3, -4.9], "ωB97M(2)": [-15.8, -10.6, -7.0], "CCSD(T)": [-15.0, -10.0, -6.5]}}}}, "simulated_growth": {"about": "Simulated every 25 °C. Growth is the metal's atoms a nm² in the last cycle, and counts from 0.15. It's unlimited, as in chemical vapour deposition, if it's over 30 or if a dose of the precursor by itself still deposits over a quarter as much after 200 to 1,900 s of it, on the shared steps, which lack any traps or routes that this cycle's add. That deposit may then still be changing, by tenfold or more. What one reactant deposits otherwise is named at about that share, and etching is a net loss of the metal. Such rates assume an endless supply of gas. Self-limited growth needn't be saturated, since the cycle may clear the residues that stop a reactant by itself. A window is where growth is self-limited, the metal's share of the deposit is within 9 at.% of the film's, the precursor doesn't go on depositing with its residues, and no foreign solid is named. One is named only if it's favoured at the end of every dose (in unlimited growth, of the precursor's), among the elements and the incomplete set of compounds, nearly all binary, that were calculated. The face also has to hold over one atom a nm² of each of its foreign elements, even if only in whole ligands, so a solid may be favoured within a window too. Of several, the one that gains most for each of its atoms is named, though another may be more stable. All four functionals put every checked deposition from a halide, a carbonyl or RuO4 too far uphill, by about half of its enthalpy's mean size, so a lack of growth, or etching, may be false even where they agree.", "rev-vdW-DF2": {"outcomes": {"50 to 175 °C": "no growth of NiSi, with solid Si3N4 favoured", "200 to 650 °C": "no growth of NiSi, with solid SiC favoured"}, "°C": [100, 150, 200, 250, 300, 350, 400], "Ni in a cycle": [0, 0, 0, 0, 0, 0, 0], "Si in a cycle": [0, 0, 0, 0, 0, 0, 0], "Ni from the precursor alone": [0, 0, 0, 0, 0, 0, 0], "at_400_°C_where_the_cycles_give_no_growth": {"left_on_each_nm2": {"Si*": 14, "C2*": 3.7, "C*": 0.22}, "most_limiting_step": "Ni(PF3)4* → Ni(PF3)3* + PF3*, in the dose and purge of Ni(PF3)4. Its barrier on the bare face is 0.93 eV. Made ten times faster both ways, it raises the growth a few cycles later from 3.8e-08 to 3.8e-07, the most of 37 tried that pile up no residue. Over the last 20 of 200 more cycles the mean growth is 3.4e-07 with that haste, and 3.4e-08 without."}}, "r²SCAN+rVV10": {"outcomes": {"50 to 200 °C": "no growth of NiSi, with solid Si3N4 favoured", "225 to 650 °C": "no growth of NiSi, with solid SiC favoured"}, "°C": [100, 150, 200, 250, 300, 350, 400], "Ni in a cycle": [0, 0, 0, 0, 0, 0, 0], "Si in a cycle": [0, 0, 0, 0, 0, 0, 0], "Ni from the precursor alone": [0, 0, 0, 0, 0, 0, 0], "still_changing_in_the_last_cycle": "50 °C", "at_400_°C_where_the_cycles_give_no_growth": {"left_on_each_nm2": {"Si*": 14, "C2*": 4.1, "C*": 0.3}, "most_limiting_step": "Ni(PF3)4* → Ni(PF3)3* + PF3*, in the dose and purge of Ni(PF3)4. Its barrier on the bare face is 0.93 eV. Made ten times faster both ways, it raises the growth a few cycles later from 3.4e-08 to 3.4e-07, the most of 43 tried that pile up no residue. Over the last 20 of 200 more cycles the mean growth is 2.8e-07 with that haste, and 2.8e-08 without."}}, "optB88-vdW": {"outcomes": {"50 to 150 °C": "no growth of NiSi, with solid Si3N4 favoured", "175 to 650 °C": "no growth of NiSi, with solid SiC favoured"}, "°C": [100, 150, 200, 250, 300, 350, 400], "Ni in a cycle": [0, 0, 0, 0, 0, 0, 0], "Si in a cycle": [0, 0, 0, 0, 0, 0, 0], "Ni from the precursor alone": [0, 0, 0, 0, 0, 0.0054, 0.008], "at_400_°C_where_the_cycles_give_no_growth": {"left_on_each_nm2": {"Si*": 13, "C2*": 3.2, "C*": 0.29}, "most_limiting_step": "Ni(PF3)4* → Ni(PF3)3* + PF3*, in the dose and purge of Ni(PF3)4. Its barrier on the bare face is 0.91 eV. Made ten times faster both ways, it raises the growth a few cycles later from 1.1e-06 to 1.1e-05, the most of 28 tried that pile up no residue. Over the last 20 of 200 more cycles the mean growth is 8e-06 with that haste, and 8e-07 without."}}, "RPBE": {"outcomes": {"50 to 75 °C": "no growth of NiSi, with solid Si3N4 favoured", "100 to 125 °C": "no growth of NiSi, with solid SiC favoured", "150 to 200 °C": "no growth of NiSi, with solid C favoured", "225 to 250 °C": "no growth of NiSi, with solid SiC favoured", "275 to 650 °C": "no growth of NiSi"}, "°C": [100, 150, 200, 250, 300, 350, 400], "Ni in a cycle": [0, 0, 0, 0, 0, 0, 0], "Si in a cycle": [0, 0, 0, 0, 0, 0, 0], "Ni from the precursor alone": [0, 0, 0, 0, 0, 0, 0], "still_changing_in_the_last_cycle": "50 and 100 °C", "at_400_°C_where_the_cycles_give_no_growth": {"left_on_each_nm2": {"Si*": 13}}}, "rev-vdW-DF2, if every adsorbate crowds every other": {"50 to 100 °C": "no growth of NiSi, with solid Si3N4 favoured", "125 °C": "no growth of NiSi, with solid SiC favoured", "150 to 650 °C": "no growth of NiSi"}}, "one_simulated_cycle": {"about": "Cycle 100 of rev-vdW-DF2's simulation at 400 °C, on each nm². Only the largest amounts are given.", "doses": [{"dose": "Ni(PF3)4", "gases_given_off_less_taken_up": {}, "left_after_its_purge": {"Si*": 14, "C2*": 3.7, "C*": 0.22}, "change_in_solids": {}}, {"dose": "SiH3N(CH3)2", "gases_given_off_less_taken_up": {"H2(g)": 0.024, "SiH3N(CH3)2(g)": -0.0063, "HCN(g)": 0.0063}, "left_after_its_purge": {"Si*": 14, "C2*": 3.7, "C*": 0.22}, "change_in_solids": {}}], "atoms_still_piling_up_in_each_cycle": {"Si": 0.0063}}, "simulated_window_up_to_400_°C": {"rev-vdW-DF2": "none", "r²SCAN+rVV10": "none", "optB88-vdW": "none", "RPBE": "none", "agreement": "No functional has one.", "rev-vdW-DF2, if every adsorbate crowds every other": "none"}}